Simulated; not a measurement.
{"series": "A molecule breaks one of a surface atom's bonds (the proton's relay: none; the surface: Si(100)-(2×1), with one H on each dimer atom; the site: 1; the bond: to *Si (a back bond); the atom's end groups: (OH); the atom's bonds to the solid: 3)", "what_changes": "the etchant", "about": "These values are gathered from the members' own records, and the series may have further members that aren't given here. A pair of members is compared in the methods that have both. The methods disagree on it if two put it in opposite orders, each by more than any stated margin, and it's otherwise too close to tell if one is within that margin. Signs are counted likewise. A percentage is null where the mean size is within the margin. Agreement between methods doesn't show that they're right.", "quantities": [{"quantity": "the barrier from the lowest earlier minimum on the surface to the saddle, in eV", "methods_and_checks": [{"for": ["HF", "H₂O"], "about": "Plane-wave PAW DFT on slabs in VASP 6.6.1, with no zero-point terms. A learned potential proposed the structures, r²SCAN+rVV10 converged them, and any other method is a single point on those. Where 17 saddles from the same search were set against experiments, mostly for small molecules on silicon and metals, r²SCAN+rVV10's energy from the gas was off by 0.38 eV on average (70% of their mean size), and too low in 16. Against seven measured activation energies of eliminations from silanes, halodisilanes and germanes in the gas, r²SCAN+rVV10 with zero-point terms was off by 0.18 eV on average (8%), and missed our mark on the changes between like reactions (0.28 eV off, or about 100% of their mean size). On those molecules ωB97M-V (7%) and CCSD(T) (5%) met our marks. The highest step of one atom's removal didn't predict the measured activation energies of eight whole etches of Si and SiO₂, and missed our mark. Three of those, all by halogens or their atoms, had a stage for which no path to a stable product was found, and the other five were off by 0.8 eV on average (about 80%). These checks, and any counts of repeated searches, are from calculations in our DFT code, another code. The quickest 26 of 28 steps that were searched afresh in both codes had the same sort of outcome, though in one a search found only a part of the path. Their r²SCAN+rVV10 barriers and other energies differed by a mean 0.018 eV (under 2%), and by at most 0.05 eV but for two reaction energies (0.13 and 0.28 eV), whose searches probably found different products. The other 2 weren't compared. RPBE has no dispersion term, so can put a state that dispersion binds, as it does a large adsorbed molecule, far too high. The methods' agreement is therefore also counted without it. A value “on a cluster” is a hybrid's on the slab, corrected to the named method on a cluster that is cut from it, and so isn't independent of that hybrid's."}, {"for": ["H₂O₂"], "about": "Plane-wave PAW DFT on slabs in VASP 6.6.1, with no zero-point terms. A learned potential proposed the structures, r²SCAN+rVV10 converged them, and any other method is a single point on those. Where 17 saddles from the same search were set against experiments, mostly for small molecules on silicon and metals, r²SCAN+rVV10's energy from the gas was off by 0.38 eV on average (70% of their mean size), and too low in 16. Against seven measured activation energies of eliminations from silanes, halodisilanes and germanes in the gas, r²SCAN+rVV10 with zero-point terms was off by 0.18 eV on average (8%), and missed our mark on the changes between like reactions (0.28 eV off, or about 100% of their mean size). On those molecules ωB97M-V (7%) and CCSD(T) (5%) met our marks. The highest step of one atom's removal didn't predict the measured activation energies of eight whole etches of Si and SiO₂, and missed our mark. Three of those, all by halogens or their atoms, had a stage for which no path to a stable product was found, and the other five were off by 0.8 eV on average (about 80%). These checks, and any counts of repeated searches, are from calculations in our DFT code, another code. The quickest 26 of 28 steps that were searched afresh in both codes had the same sort of outcome, though in one a search found only a part of the path. Their r²SCAN+rVV10 barriers and other energies differed by a mean 0.018 eV (under 2%), and by at most 0.05 eV but for two reaction energies (0.13 and 0.28 eV), whose searches probably found different products. The other 2 weren't compared. RPBE has no dispersion term, so can put a state that dispersion binds, as it does a large adsorbed molecule, far too high. The methods' agreement is therefore also counted without it."}], "members": [{"member": "HF", "note": "Its own record lists a doubt.", "r²SCAN+rVV10": 1.54, "HSE06-D3(BJ)": 1.74, "rev-vdW-DF2": 1.43, "RPBE": 1.64}, {"member": "H₂O", "note": "Its own record lists a doubt.", "r²SCAN+rVV10": 1.61, "HSE06-D3(BJ)": 1.63, "rev-vdW-DF2": 1.55, "RPBE": 1.73, "ωB97M-V on a cluster": 1.63}, {"member": "H₂O₂", "note": "No path was found. A search for the etchant's first reaction there has a record of its own."}], "agreement": {"margin": 0.03, "all methods but RPBE and ωB97M-V on a cluster": {"on_each_member's_sign": {"agree": 2, "disagree": 0}, "on_each_pair's_order": {"agree": 0, "disagree": 1}}, "all methods": {"on_each_member's_sign": {"agree": 2, "disagree": 0}, "on_each_pair's_order": {"agree": 0, "disagree": 1}}, "HSE06-D3(BJ) against r²SCAN+rVV10": {"on_each_member's_sign": {"agree": 2, "disagree": 0}, "on_each_pair's_order": {"agree": 0, "disagree": 1}, "mean_difference": 0.11, "mean_absolute_difference_as_percent_of_the_mean_size": 7.0, "mean_absolute_difference_in_changes_between_members_as_percent_of_their_mean_size": 257.1}, "rev-vdW-DF2 against r²SCAN+rVV10": {"on_each_member's_sign": {"agree": 2, "disagree": 0}, "on_each_pair's_order": {"agree": 1, "disagree": 0}, "mean_difference": -0.085, "mean_absolute_difference_as_percent_of_the_mean_size": 5.4, "mean_absolute_difference_in_changes_between_members_as_percent_of_their_mean_size": 71.4}, "RPBE against r²SCAN+rVV10": {"on_each_member's_sign": {"agree": 2, "disagree": 0}, "on_each_pair's_order": {"agree": 1, "disagree": 0}, "mean_difference": 0.11, "mean_absolute_difference_as_percent_of_the_mean_size": 7.0, "mean_absolute_difference_in_changes_between_members_as_percent_of_their_mean_size": 28.6}}}, {"quantity": "the largest rise on the whole way from the reactants to the products, any desorption included, in eV", "methods_and_checks": [{"for": ["HF", "H₂O"], "about": "Plane-wave PAW DFT on slabs in VASP 6.6.1, with no zero-point terms. A learned potential proposed the structures, r²SCAN+rVV10 converged them, and any other method is a single point on those. Where 17 saddles from the same search were set against experiments, mostly for small molecules on silicon and metals, r²SCAN+rVV10's energy from the gas was off by 0.38 eV on average (70% of their mean size), and too low in 16. Against seven measured activation energies of eliminations from silanes, halodisilanes and germanes in the gas, r²SCAN+rVV10 with zero-point terms was off by 0.18 eV on average (8%), and missed our mark on the changes between like reactions (0.28 eV off, or about 100% of their mean size). On those molecules ωB97M-V (7%) and CCSD(T) (5%) met our marks. The highest step of one atom's removal didn't predict the measured activation energies of eight whole etches of Si and SiO₂, and missed our mark. Three of those, all by halogens or their atoms, had a stage for which no path to a stable product was found, and the other five were off by 0.8 eV on average (about 80%). These checks, and any counts of repeated searches, are from calculations in our DFT code, another code. The quickest 26 of 28 steps that were searched afresh in both codes had the same sort of outcome, though in one a search found only a part of the path. Their r²SCAN+rVV10 barriers and other energies differed by a mean 0.018 eV (under 2%), and by at most 0.05 eV but for two reaction energies (0.13 and 0.28 eV), whose searches probably found different products. The other 2 weren't compared. RPBE has no dispersion term, so can put a state that dispersion binds, as it does a large adsorbed molecule, far too high. The methods' agreement is therefore also counted without it. A value “on a cluster” is a hybrid's on the slab, corrected to the named method on a cluster that is cut from it, and so isn't independent of that hybrid's."}, {"for": ["H₂O₂"], "about": "Plane-wave PAW DFT on slabs in VASP 6.6.1, with no zero-point terms. A learned potential proposed the structures, r²SCAN+rVV10 converged them, and any other method is a single point on those. Where 17 saddles from the same search were set against experiments, mostly for small molecules on silicon and metals, r²SCAN+rVV10's energy from the gas was off by 0.38 eV on average (70% of their mean size), and too low in 16. Against seven measured activation energies of eliminations from silanes, halodisilanes and germanes in the gas, r²SCAN+rVV10 with zero-point terms was off by 0.18 eV on average (8%), and missed our mark on the changes between like reactions (0.28 eV off, or about 100% of their mean size). On those molecules ωB97M-V (7%) and CCSD(T) (5%) met our marks. The highest step of one atom's removal didn't predict the measured activation energies of eight whole etches of Si and SiO₂, and missed our mark. Three of those, all by halogens or their atoms, had a stage for which no path to a stable product was found, and the other five were off by 0.8 eV on average (about 80%). These checks, and any counts of repeated searches, are from calculations in our DFT code, another code. The quickest 26 of 28 steps that were searched afresh in both codes had the same sort of outcome, though in one a search found only a part of the path. Their r²SCAN+rVV10 barriers and other energies differed by a mean 0.018 eV (under 2%), and by at most 0.05 eV but for two reaction energies (0.13 and 0.28 eV), whose searches probably found different products. The other 2 weren't compared. RPBE has no dispersion term, so can put a state that dispersion binds, as it does a large adsorbed molecule, far too high. The methods' agreement is therefore also counted without it."}], "members": [{"member": "HF", "note": "Its own record lists a doubt.", "r²SCAN+rVV10": 1.54, "HSE06-D3(BJ)": 1.74, "rev-vdW-DF2": 1.43, "RPBE": 1.64}, {"member": "H₂O", "note": "Its own record lists a doubt.", "r²SCAN+rVV10": 1.61, "HSE06-D3(BJ)": 1.63, "rev-vdW-DF2": 1.55, "RPBE": 1.73, "ωB97M-V on a cluster": 1.63}, {"member": "H₂O₂", "note": "No path was found. A search for the etchant's first reaction there has a record of its own."}], "agreement": {"margin": 0.03, "all methods but RPBE and ωB97M-V on a cluster": {"on_each_member's_sign": {"agree": 2, "disagree": 0}, "on_each_pair's_order": {"agree": 0, "disagree": 1}}, "all methods": {"on_each_member's_sign": {"agree": 2, "disagree": 0}, "on_each_pair's_order": {"agree": 0, "disagree": 1}}, "HSE06-D3(BJ) against r²SCAN+rVV10": {"on_each_member's_sign": {"agree": 2, "disagree": 0}, "on_each_pair's_order": {"agree": 0, "disagree": 1}, "mean_difference": 0.11, "mean_absolute_difference_as_percent_of_the_mean_size": 7.0, "mean_absolute_difference_in_changes_between_members_as_percent_of_their_mean_size": 257.1}, "rev-vdW-DF2 against r²SCAN+rVV10": {"on_each_member's_sign": {"agree": 2, "disagree": 0}, "on_each_pair's_order": {"agree": 1, "disagree": 0}, "mean_difference": -0.085, "mean_absolute_difference_as_percent_of_the_mean_size": 5.4, "mean_absolute_difference_in_changes_between_members_as_percent_of_their_mean_size": 71.4}, "RPBE against r²SCAN+rVV10": {"on_each_member's_sign": {"agree": 2, "disagree": 0}, "on_each_pair's_order": {"agree": 1, "disagree": 0}, "mean_difference": 0.11, "mean_absolute_difference_as_percent_of_the_mean_size": 7.0, "mean_absolute_difference_in_changes_between_members_as_percent_of_their_mean_size": 28.6}}}, {"quantity": "the saddle's energy from the gas, in eV", "methods_and_checks": [{"for": ["HF", "H₂O"], "about": "Plane-wave PAW DFT on slabs in VASP 6.6.1, with no zero-point terms. A learned potential proposed the structures, r²SCAN+rVV10 converged them, and any other method is a single point on those. Where 17 saddles from the same search were set against experiments, mostly for small molecules on silicon and metals, r²SCAN+rVV10's energy from the gas was off by 0.38 eV on average (70% of their mean size), and too low in 16. Against seven measured activation energies of eliminations from silanes, halodisilanes and germanes in the gas, r²SCAN+rVV10 with zero-point terms was off by 0.18 eV on average (8%), and missed our mark on the changes between like reactions (0.28 eV off, or about 100% of their mean size). On those molecules ωB97M-V (7%) and CCSD(T) (5%) met our marks. The highest step of one atom's removal didn't predict the measured activation energies of eight whole etches of Si and SiO₂, and missed our mark. Three of those, all by halogens or their atoms, had a stage for which no path to a stable product was found, and the other five were off by 0.8 eV on average (about 80%). These checks, and any counts of repeated searches, are from calculations in our DFT code, another code. The quickest 26 of 28 steps that were searched afresh in both codes had the same sort of outcome, though in one a search found only a part of the path. Their r²SCAN+rVV10 barriers and other energies differed by a mean 0.018 eV (under 2%), and by at most 0.05 eV but for two reaction energies (0.13 and 0.28 eV), whose searches probably found different products. The other 2 weren't compared. RPBE has no dispersion term, so can put a state that dispersion binds, as it does a large adsorbed molecule, far too high. The methods' agreement is therefore also counted without it. A value “on a cluster” is a hybrid's on the slab, corrected to the named method on a cluster that is cut from it, and so isn't independent of that hybrid's."}, {"for": ["H₂O₂"], "about": "Plane-wave PAW DFT on slabs in VASP 6.6.1, with no zero-point terms. A learned potential proposed the structures, r²SCAN+rVV10 converged them, and any other method is a single point on those. Where 17 saddles from the same search were set against experiments, mostly for small molecules on silicon and metals, r²SCAN+rVV10's energy from the gas was off by 0.38 eV on average (70% of their mean size), and too low in 16. Against seven measured activation energies of eliminations from silanes, halodisilanes and germanes in the gas, r²SCAN+rVV10 with zero-point terms was off by 0.18 eV on average (8%), and missed our mark on the changes between like reactions (0.28 eV off, or about 100% of their mean size). On those molecules ωB97M-V (7%) and CCSD(T) (5%) met our marks. The highest step of one atom's removal didn't predict the measured activation energies of eight whole etches of Si and SiO₂, and missed our mark. Three of those, all by halogens or their atoms, had a stage for which no path to a stable product was found, and the other five were off by 0.8 eV on average (about 80%). These checks, and any counts of repeated searches, are from calculations in our DFT code, another code. The quickest 26 of 28 steps that were searched afresh in both codes had the same sort of outcome, though in one a search found only a part of the path. Their r²SCAN+rVV10 barriers and other energies differed by a mean 0.018 eV (under 2%), and by at most 0.05 eV but for two reaction energies (0.13 and 0.28 eV), whose searches probably found different products. The other 2 weren't compared. RPBE has no dispersion term, so can put a state that dispersion binds, as it does a large adsorbed molecule, far too high. The methods' agreement is therefore also counted without it."}], "members": [{"member": "HF", "note": "Its own record lists a doubt.", "r²SCAN+rVV10": 0.99, "HSE06-D3(BJ)": 1.25, "rev-vdW-DF2": 0.91, "RPBE": 1.45}, {"member": "H₂O", "note": "Its own record lists a doubt.", "r²SCAN+rVV10": 1.1, "HSE06-D3(BJ)": 1.16, "rev-vdW-DF2": 1.09, "RPBE": 1.58, "ωB97M-V on a cluster": 1.18}, {"member": "H₂O₂", "note": "No path was found. A search for the etchant's first reaction there has a record of its own."}], "agreement": {"margin": 0.03, "all methods but RPBE and ωB97M-V on a cluster": {"on_each_member's_sign": {"agree": 2, "disagree": 0}, "on_each_pair's_order": {"agree": 0, "disagree": 1}}, "all methods": {"on_each_member's_sign": {"agree": 2, "disagree": 0}, "on_each_pair's_order": {"agree": 0, "disagree": 1}}, "HSE06-D3(BJ) against r²SCAN+rVV10": {"on_each_member's_sign": {"agree": 2, "disagree": 0}, "on_each_pair's_order": {"agree": 0, "disagree": 1}, "mean_difference": 0.16, "mean_absolute_difference_as_percent_of_the_mean_size": 15.3, "mean_absolute_difference_in_changes_between_members_as_percent_of_their_mean_size": 181.8}, "rev-vdW-DF2 against r²SCAN+rVV10": {"on_each_member's_sign": {"agree": 2, "disagree": 0}, "on_each_pair's_order": {"agree": 1, "disagree": 0}, "mean_difference": -0.045, "mean_absolute_difference_as_percent_of_the_mean_size": 4.3, "mean_absolute_difference_in_changes_between_members_as_percent_of_their_mean_size": 63.6}, "RPBE against r²SCAN+rVV10": {"on_each_member's_sign": {"agree": 2, "disagree": 0}, "on_each_pair's_order": {"agree": 1, "disagree": 0}, "mean_difference": 0.47, "mean_absolute_difference_as_percent_of_the_mean_size": 45.0, "mean_absolute_difference_in_changes_between_members_as_percent_of_their_mean_size": 18.2}}}, {"quantity": "the adsorption energy, in eV", "methods_and_checks": [{"for": ["HF", "H₂O"], "about": "Plane-wave PAW DFT on slabs in VASP 6.6.1, with no zero-point terms. A learned potential proposed the structures, r²SCAN+rVV10 converged them, and any other method is a single point on those. Where 17 saddles from the same search were set against experiments, mostly for small molecules on silicon and metals, r²SCAN+rVV10's energy from the gas was off by 0.38 eV on average (70% of their mean size), and too low in 16. Against seven measured activation energies of eliminations from silanes, halodisilanes and germanes in the gas, r²SCAN+rVV10 with zero-point terms was off by 0.18 eV on average (8%), and missed our mark on the changes between like reactions (0.28 eV off, or about 100% of their mean size). On those molecules ωB97M-V (7%) and CCSD(T) (5%) met our marks. The highest step of one atom's removal didn't predict the measured activation energies of eight whole etches of Si and SiO₂, and missed our mark. Three of those, all by halogens or their atoms, had a stage for which no path to a stable product was found, and the other five were off by 0.8 eV on average (about 80%). These checks, and any counts of repeated searches, are from calculations in our DFT code, another code. The quickest 26 of 28 steps that were searched afresh in both codes had the same sort of outcome, though in one a search found only a part of the path. Their r²SCAN+rVV10 barriers and other energies differed by a mean 0.018 eV (under 2%), and by at most 0.05 eV but for two reaction energies (0.13 and 0.28 eV), whose searches probably found different products. The other 2 weren't compared. RPBE has no dispersion term, so can put a state that dispersion binds, as it does a large adsorbed molecule, far too high. The methods' agreement is therefore also counted without it. A value “on a cluster” is a hybrid's on the slab, corrected to the named method on a cluster that is cut from it, and so isn't independent of that hybrid's."}, {"for": ["H₂O₂"], "about": "Plane-wave PAW DFT on slabs in VASP 6.6.1, with no zero-point terms. A learned potential proposed the structures, r²SCAN+rVV10 converged them, and any other method is a single point on those. Where 17 saddles from the same search were set against experiments, mostly for small molecules on silicon and metals, r²SCAN+rVV10's energy from the gas was off by 0.38 eV on average (70% of their mean size), and too low in 16. Against seven measured activation energies of eliminations from silanes, halodisilanes and germanes in the gas, r²SCAN+rVV10 with zero-point terms was off by 0.18 eV on average (8%), and missed our mark on the changes between like reactions (0.28 eV off, or about 100% of their mean size). On those molecules ωB97M-V (7%) and CCSD(T) (5%) met our marks. The highest step of one atom's removal didn't predict the measured activation energies of eight whole etches of Si and SiO₂, and missed our mark. Three of those, all by halogens or their atoms, had a stage for which no path to a stable product was found, and the other five were off by 0.8 eV on average (about 80%). These checks, and any counts of repeated searches, are from calculations in our DFT code, another code. The quickest 26 of 28 steps that were searched afresh in both codes had the same sort of outcome, though in one a search found only a part of the path. Their r²SCAN+rVV10 barriers and other energies differed by a mean 0.018 eV (under 2%), and by at most 0.05 eV but for two reaction energies (0.13 and 0.28 eV), whose searches probably found different products. The other 2 weren't compared. RPBE has no dispersion term, so can put a state that dispersion binds, as it does a large adsorbed molecule, far too high. The methods' agreement is therefore also counted without it."}], "members": [{"member": "HF", "note": "Its own record lists a doubt.", "r²SCAN+rVV10": -0.55, "HSE06-D3(BJ)": -0.49, "rev-vdW-DF2": -0.51, "RPBE": -0.19, "ωB97M-V on a cluster": -0.49}, {"member": "H₂O", "note": "Its own record lists a doubt.", "r²SCAN+rVV10": -0.51, "HSE06-D3(BJ)": -0.48, "rev-vdW-DF2": -0.47, "RPBE": -0.14, "ωB97M-V on a cluster": -0.45}, {"member": "H₂O₂", "note": "Its own record lists a doubt. A search for the etchant's first reaction there has a record of its own.", "r²SCAN+rVV10": -0.5, "HSE06-D3(BJ)": -0.43, "rev-vdW-DF2": -0.46, "RPBE": -0.03}], "agreement": {"margin": 0.03, "all methods but RPBE and ωB97M-V on a cluster": {"on_each_member's_sign": {"agree": 3, "disagree": 0}, "on_each_pair's_order": {"agree": 1, "disagree": 0, "too_close_to_tell": 2}}, "all methods": {"on_each_member's_sign": {"agree": 2, "disagree": 0, "too_close_to_tell": 1}, "on_each_pair's_order": {"agree": 1, "disagree": 0, "too_close_to_tell": 2}}, "HSE06-D3(BJ) against r²SCAN+rVV10": {"on_each_member's_sign": {"agree": 3, "disagree": 0}, "on_each_pair's_order": {"agree": 1, "disagree": 0, "too_close_to_tell": 2}, "mean_difference": 0.0533, "mean_absolute_difference_as_percent_of_the_mean_size": 10.3, "mean_absolute_difference_in_changes_between_members_as_percent_of_their_mean_size": 80.0}, "rev-vdW-DF2 against r²SCAN+rVV10": {"on_each_member's_sign": {"agree": 3, "disagree": 0}, "on_each_pair's_order": {"agree": 2, "disagree": 0, "too_close_to_tell": 1}, "mean_difference": 0.04, "mean_absolute_difference_as_percent_of_the_mean_size": 7.7, "mean_absolute_difference_in_changes_between_members_as_percent_of_their_mean_size": 0.0}, "RPBE against r²SCAN+rVV10": {"on_each_member's_sign": {"agree": 2, "disagree": 0, "too_close_to_tell": 1}, "on_each_pair's_order": {"agree": 2, "disagree": 0, "too_close_to_tell": 1}, "mean_difference": 0.4, "mean_absolute_difference_as_percent_of_the_mean_size": 76.9, "mean_absolute_difference_in_changes_between_members_as_percent_of_their_mean_size": 220.0}, "ωB97M-V on a cluster against r²SCAN+rVV10": {"on_each_member's_sign": {"agree": 2, "disagree": 0}, "on_each_pair's_order": {"agree": 1, "disagree": 0}, "mean_difference": 0.06, "mean_absolute_difference_as_percent_of_the_mean_size": 11.3, "mean_absolute_difference_in_changes_between_members_as_percent_of_their_mean_size": 0.0}}}, {"quantity": "the reaction energy, in eV", "methods_and_checks": [{"for": ["HF", "H₂O"], "about": "Plane-wave PAW DFT on slabs in VASP 6.6.1, with no zero-point terms. A learned potential proposed the structures, r²SCAN+rVV10 converged them, and any other method is a single point on those. Where 17 saddles from the same search were set against experiments, mostly for small molecules on silicon and metals, r²SCAN+rVV10's energy from the gas was off by 0.38 eV on average (70% of their mean size), and too low in 16. Against seven measured activation energies of eliminations from silanes, halodisilanes and germanes in the gas, r²SCAN+rVV10 with zero-point terms was off by 0.18 eV on average (8%), and missed our mark on the changes between like reactions (0.28 eV off, or about 100% of their mean size). On those molecules ωB97M-V (7%) and CCSD(T) (5%) met our marks. The highest step of one atom's removal didn't predict the measured activation energies of eight whole etches of Si and SiO₂, and missed our mark. Three of those, all by halogens or their atoms, had a stage for which no path to a stable product was found, and the other five were off by 0.8 eV on average (about 80%). These checks, and any counts of repeated searches, are from calculations in our DFT code, another code. The quickest 26 of 28 steps that were searched afresh in both codes had the same sort of outcome, though in one a search found only a part of the path. Their r²SCAN+rVV10 barriers and other energies differed by a mean 0.018 eV (under 2%), and by at most 0.05 eV but for two reaction energies (0.13 and 0.28 eV), whose searches probably found different products. The other 2 weren't compared. RPBE has no dispersion term, so can put a state that dispersion binds, as it does a large adsorbed molecule, far too high. The methods' agreement is therefore also counted without it. A value “on a cluster” is a hybrid's on the slab, corrected to the named method on a cluster that is cut from it, and so isn't independent of that hybrid's."}, {"for": ["H₂O₂"], "about": "Plane-wave PAW DFT on slabs in VASP 6.6.1, with no zero-point terms. A learned potential proposed the structures, r²SCAN+rVV10 converged them, and any other method is a single point on those. Where 17 saddles from the same search were set against experiments, mostly for small molecules on silicon and metals, r²SCAN+rVV10's energy from the gas was off by 0.38 eV on average (70% of their mean size), and too low in 16. Against seven measured activation energies of eliminations from silanes, halodisilanes and germanes in the gas, r²SCAN+rVV10 with zero-point terms was off by 0.18 eV on average (8%), and missed our mark on the changes between like reactions (0.28 eV off, or about 100% of their mean size). On those molecules ωB97M-V (7%) and CCSD(T) (5%) met our marks. The highest step of one atom's removal didn't predict the measured activation energies of eight whole etches of Si and SiO₂, and missed our mark. Three of those, all by halogens or their atoms, had a stage for which no path to a stable product was found, and the other five were off by 0.8 eV on average (about 80%). These checks, and any counts of repeated searches, are from calculations in our DFT code, another code. The quickest 26 of 28 steps that were searched afresh in both codes had the same sort of outcome, though in one a search found only a part of the path. Their r²SCAN+rVV10 barriers and other energies differed by a mean 0.018 eV (under 2%), and by at most 0.05 eV but for two reaction energies (0.13 and 0.28 eV), whose searches probably found different products. The other 2 weren't compared. RPBE has no dispersion term, so can put a state that dispersion binds, as it does a large adsorbed molecule, far too high. The methods' agreement is therefore also counted without it."}], "members": [{"member": "HF", "note": "Its own record lists a doubt.", "r²SCAN+rVV10": -0.83, "HSE06-D3(BJ)": -0.61, "rev-vdW-DF2": -0.7, "RPBE": -0.3}, {"member": "H₂O", "note": "Its own record lists a doubt. It's to the lowest product found, which is at another bond or site than the path. The path's own is -0.37 eV in r²SCAN+rVV10.", "r²SCAN+rVV10": -0.43, "HSE06-D3(BJ)": -0.24, "rev-vdW-DF2": -0.32, "RPBE": 0.16}, {"member": "H₂O₂", "note": "Its own record lists a doubt. A search for the etchant's first reaction there has a record of its own.", "r²SCAN+rVV10": -4.39, "HSE06-D3(BJ)": -4.16, "rev-vdW-DF2": -4.07, "RPBE": -3.28}], "agreement": {"margin": 0.03, "all methods but RPBE": {"on_each_member's_sign": {"agree": 3, "disagree": 0}, "on_each_pair's_order": {"agree": 3, "disagree": 0}}, "all methods": {"on_each_member's_sign": {"agree": 2, "disagree": 1}, "on_each_pair's_order": {"agree": 3, "disagree": 0}}, "HSE06-D3(BJ) against r²SCAN+rVV10": {"on_each_member's_sign": {"agree": 3, "disagree": 0}, "on_each_pair's_order": {"agree": 3, "disagree": 0}, "mean_difference": 0.213, "mean_absolute_difference_as_percent_of_the_mean_size": 11.3, "mean_absolute_difference_in_changes_between_members_as_percent_of_their_mean_size": 1.0}, "rev-vdW-DF2 against r²SCAN+rVV10": {"on_each_member's_sign": {"agree": 3, "disagree": 0}, "on_each_pair's_order": {"agree": 3, "disagree": 0}, "mean_difference": 0.187, "mean_absolute_difference_as_percent_of_the_mean_size": 9.9, "mean_absolute_difference_in_changes_between_members_as_percent_of_their_mean_size": 5.3}, "RPBE against r²SCAN+rVV10": {"on_each_member's_sign": {"agree": 2, "disagree": 1}, "on_each_pair's_order": {"agree": 3, "disagree": 0}, "mean_difference": 0.743, "mean_absolute_difference_as_percent_of_the_mean_size": 39.5, "mean_absolute_difference_in_changes_between_members_as_percent_of_their_mean_size": 14.6}}}]}